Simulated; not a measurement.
{"formula": "Pd5As", "space_group": "C2/m", "property": "plasma frequency and Fermi velocity", "method": {"name": "r²SCAN", "program": "The DFT code and BoltzTraP2 26.3.1", "known_error": "In our tests on 28 metals, its plasma frequencies missed the measured ones by 13% in the median and were mostly too high, most of all in the magnets Fe and FeSn, at 1.7 and 2.6 times the measured."}, "notes": ["BoltzTraP2 interpolated the bands from 823 irreducible k-points. The sums over the Fermi surface are at 300 K, without spin–orbit coupling. The plasma frequency is Drude's, unscreened. All electrons are taken to have one mean free path λ, which isn't calculated. Correlations that make electrons heavier are left out.", "The remaining notes are on the crystal's structure and ground state.", "A measured crystal that otherwise matches it is reported with a distortion to a lower symmetry, which the calculated one lacks."], "values": {"plasma_frequency_eV": 3.51, "rms_fermi_velocity_1e5_m_per_s": 3.83, "resistivity_times_mean_free_path_1e-16_ohm_m2": 16.0, "lowest_plasma_frequency_eV": 3.34, "highest_plasma_frequency_eV": 3.72, "resistivity_times_mean_free_path_along_best_axis_1e-16_ohm_m2": 14.6, "resistivity_times_mean_free_path_along_worst_axis_1e-16_ohm_m2": 17.6}, "structure": {"cell": {"a": 5.556, "b": 7.755, "c": 8.515, "beta": 98.83}, "sites": [["Pd", "4g", 0, 0.1832, 0], ["Pd", "4i", 0.2568, 0, 0.5065], ["Pd", "4i", 0.3572, 0, 0.8522], ["Pd", "8j", 0.0372, 0.239, 0.6743], ["As", "4i", 0.2274, 0, 0.2137]], "relaxed_in": "r²SCAN", "starting_structure": "a calculated one from the Materials Project"}, "ground_state": {"method": "r²SCAN", "program": "dft", "energy_above_hull_meV_per_atom": 0, "magnetic_order": "none"}, "notes_on_the_results": {"notes": ["The plasma frequency is 3.72 eV at 12° from [10−1], 3.47 along b and 3.34 at 12° from [101], with a root mean square of 3.51. On their own k-mesh, these sums have 0.49 states per eV and atom at the Fermi level.", "The resistivity times λ is 14.6 × 10⁻¹⁶ Ω m² at 25° from [10−1], 16.1 along b and 17.6 along [101], with a harmonic mean of 16.0."]}, "run_times": {"this_property": ["r²SCAN single point with band energies, 5 runs (12 atoms, 252 k-points): from 17 s (bands at 125 k-points) to 39 s (bands at 823 k-points) on 16 vCPUs (AMD EPYC), summing to 2.2 min.", "BoltzTraP2, band interpolation and Boltzmann transport, 3 runs (12 atoms, 9 bands): from 3 s (125 irreducible k-points) to 5 s (823 irreducible k-points) on 4 vCPUs (AMD EPYC), summing to 12 s.", "Together these used 36 vCPU-minutes."]}}